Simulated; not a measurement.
{"formula": "Cs2Se", "space_group": "Pnma", "property": "electronic permittivity and Born charges", "method": {"name": "HSE06 perturbation theory, with the ions held, on the structure from r²SCAN+rVV10", "program": "dft", "known_error": "In our tests of HSE06 on 19 crystals without moments, the electronic permittivity was typically 2% from the measured one, and at worst 35% too low."}, "notes": ["Those differ slightly, which adds to the error of any difference between the runs, and can by itself fail a check.", "The indices and the reflectance, at normal incidence, hold well below the gap and above the vibrations, and the polarisability is by Clausius and Mossotti's relation. A single permittivity is a mean over directions, and the single index and the reflectance follow from the mean electronic permittivity. The principal indices are listed lowest first, and the birefringence is their spread.", "Tensors have x along a and y in the plane of a and b, and a Born tensor is that of the atom at its site's listed position, with a row for each direction of the field. An element's sites are numbered in the structure's order.", "The structure's stability wasn't tested in HSE06.", "The remaining notes are on the crystal's structure and ground state.", "The gap in r²SCAN+rVV10 is typically 20 to 30% too narrow, by our tests."], "caution": "Some of these results are doubtful; see the notes after them.", "structure": {"cell": {"a": 8.61, "b": 5.528, "c": 10.777}, "sites": [["Cs", "4c", 0.0292, 0.25, 0.1806], ["Cs", "4c", 0.1535, 0.25, 0.5729], ["Se", "4c", 0.2411, 0.25, 0.8893]], "relaxed_in": "r²SCAN+rVV10", "starting_structure": "a calculated one from the Materials Project"}, "values": {"electronic_permittivity": 3.77, "refractive_index": 1.94, "principal_refractive_indices": [1.927, 1.937, 1.959], "birefringence": 0.031, "reflectance_below_the_gap": 0.102, "electronic_polarisability_Å3_per_formula_unit": 14.7, "electronic_permittivity_tensor": [[3.71, 0, 0], [0, 3.75, 0], [0, 0, 3.84]], "born_charges_e": [{"site": "Cs1", "mean": 1.23, "tensor": [[1.18, 0, 0.03], [0, 1.33, 0], [0.05, 0, 1.19]]}, {"site": "Cs2", "mean": 1.1, "tensor": [[1.1, 0, -0.06], [0, 1.01, 0], [-0.07, 0, 1.19]]}, {"site": "Se", "mean": -2.34, "tensor": [[-2.28, 0, 0], [0, -2.34, 0], [-0.08, 0, -2.38]]}]}, "ground_state": {"method": "r²SCAN+rVV10", "program": "dft", "energy_above_hull_meV_per_atom": 0, "magnetic_order": "none"}, "notes_on_the_results": {"notes": ["The field's k-mesh was a little too coarse. So HSE06's response is corrected by two thirds of the change that r²SCAN shows from that mesh to a converged one, since HSE06's electronic permittivity changed by about that share in our tests. Uncorrected, the mean electronic permittivity is 3.69."]}, "run_times": {"this_property": ["HSE06 single point (12 atoms, 8 k-points): 25 s on 16 vCPUs (Intel Xeon).", "HSE06 DFPT permittivity and Born charges with their ground state (12 atoms, 8 k-points): 8.1 min on 32 vCPUs (Intel Xeon).", "r²SCAN DFPT permittivity and Born charges with their ground state (12 atoms, 8 k-points): 4.4 min on 4 vCPUs (Intel Xeon).", "r²SCAN DFPT permittivity and Born charges with their ground state (12 atoms, 36 k-points, further k-points of its own for the field's response): 1.9 min on 4 vCPUs (Intel Xeon Platinum 8488C).", "Together these used 4.8 vCPU-hours."]}}